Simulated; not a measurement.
{"step": "CH3C* → CH3* + C*", "face": "TiN(100)", "about": "Part of a network of reactions for the thermal atomic layer deposition of TiN on itself. The slab was cut from the crystal at rev-vdW-DF2's lattice (a = 4.230 Å), and is 6.4 Å thick, with its lowest 50% of atoms held and N and Ti outermost. In rev-vdW-DF2 it had the lowest surface energy of 6 endings with the film's own formula, of 6 low-index faces that aren't polar, each in its smallest cell. In rev-vdW-DF2's tests of this slab with Cl, CO and an adatom, a finer k-mesh than the energies' moved an energy of adsorption by up to 0.03 eV (1.4%), a wider cell (where the site was the same) by 0.010 eV (0.5%), and more held layers by 0.12 eV (6.2%), where the percentages are of those energies' mean size. Its low work function can bring the program's warning of density in the vacuum, but 7.5 Å more vacuum moved the energies of NH₃, NH₂ and Br by under 0.001 eV (0.1% of their binding). Vibrations are taken on a rigid slab, so by the reduced mass the stretch of a bond to one of its N, other than H's, can be a quarter or more too low.", "method": "Plane-wave PAW DFT in our DFT code. rev-vdW-DF2 made the structures and vibrations, from starts that learned potentials proposed, and r²SCAN+rVV10, optB88-vdW and RPBE are single points on those structures. optB88-vdW is close kin to rev-vdW-DF2, so their agreement shows little, and RPBE has no dispersion, so it binds large fragments too weakly. A star marks what is adsorbed. Each fragment is alone in its cell on a clean face, where a film that grows is crowded and rough. Energies are electronic, with no zero-point energy unless they say so. The slab is Ti48N48, with its lowest 48 atoms held, in a cell of 1.07 nm² by 22.5 Å, with a dipole correction. Its k-mesh is 2×2 shifted for structures and 3×3 for energies, which are extrapolated from a Gaussian smearing of 0.2 eV. Each energy had a search for lower electronic states. rev-vdW-DF2's also tested for a magnet, and the other methods have spin only where it found one. Wavenumbers are with the slab held still, so by the reduced mass the stretch of a bond to one of its atoms is too low, by up to about half where that atom is much the lighter. Reactants and products are each at their lowest found, and apart, from runs that aren't among those timed here. Atoms count as bonded within 1.22 times the sum of their covalent radii plus 0.1 Å, and hollows of different stacking aren't told apart.", "search": "The learned potential PET-MAD began 18 scans and 40 guesses with the bonds half made, and refined the lowest, which it also tried at 24 other places. Another learned potential climbed from 32 copies of the lowest tops. DFT tried 1 of the lowest paths, and a lower one may exist. Moves between sites and conformers are taken to be faster than the step. One calculator jumped between all these structures, which is the likely cause of any warning on its trajectory's energy.", "known_errors": ["Against 15 barriers of small molecules on Ru, Rh, Ir and NiAl, derived from measurements (three are those of functionals that match molecular beams, one of them RPBE), the mean absolute error was 0.41 eV (46% of the mean size) in rev-vdW-DF2, 0.50 (55%) in r²SCAN+rVV10, 0.35 (39%) in optB88-vdW and 0.16 (18%) in RPBE. On average rev-vdW-DF2 put the 7 from the gas 0.56 eV (77%) too low, the 5 splittings on the surface 0.29 eV (31%) too low and the 3 recombinations 0.28 eV (22%) too high. In rev-vdW-DF2, 29 differences between them of over 0.2 eV (0.87 on average) were 58% off, and 86% had the right sign. So rev-vdW-DF2 missed our pass mark (0.2 eV and 25%, with differences under 50% off and 85% right in sign). RPBE met it. Trends between faces are barely tested. No measured case had a halogen, a precursor or a large ligand, or was on Mo or a silicide.", "A random 162 steps were searched again on PET-MAD alone, about three times as hard and from another seed. In rev-vdW-DF2 its top was over 0.1 eV lower (about 14% of a typical barrier) in 24, and that much higher in 11. Only 10 of the lower ones were converged saddles that lead to the products, and those were at most 0.5 eV lower.", "As a test of the program alone, VASP made r²SCAN+rVV10 single points on the same structures for 1099 steps of smaller fragments without spin. Its barriers differed from our DFT code's by a mean 0.004 eV (0.6% of their mean size), and by at most 0.03."], "outcome": "The top is a saddle that was converged on DFT's forces, with a negative curvature along its mode. DFT relaxations from its two sides gave the structures before and after it. Those could stop at 0.05 eV/Å, so either may be a shelf and no true minimum.", "top_above_the_reactants_eV": {"rev-vdW-DF2": 1.63, "r²SCAN+rVV10": 1.65, "optB88-vdW": 1.58, "RPBE": 1.69, "range": "0.11 eV, 7% of their mean size (0.07 eV without RPBE)"}, "reaction_energy_eV": {"rev-vdW-DF2": 0.88, "r²SCAN+rVV10": 0.7, "optB88-vdW": 0.76, "RPBE": 0.81, "range": "0.18 eV, 23% of their mean size (0.18 eV without RPBE)", "signs": "agree"}, "rates": {"about": "By transition-state theory, at kT/h over the highest in free energy of the top and the two sides, with no tunnelling, diffusion or count of equivalent paths. Where two fragments meet, a constant is per site, and is to be multiplied by both coverages. The adsorbate's atoms vibrate harmonically on a rigid slab, with imaginary modes and those under 50 cm⁻¹ raised to that, which understates the entropy of what is loosely bound.", "°C": [200, 300, 400], "forward": {"rev-vdW-DF2_zero_point_change_to_the_top_eV": -0.1, "rev-vdW-DF2_prefactor_over_the_top_at_300_°C_per_s": "9.2e+12", "log10_rate_constant_per_s": {"rev-vdW-DF2": [-3.4, -0.5, 1.6], "r²SCAN+rVV10": [-3.6, -0.6, 1.5], "optB88-vdW": [-2.8, 0.0, 2.0], "RPBE": [-4.0, -1.0, 1.2], "range": [1.2, 1.0, 0.8], "range_without_RPBE": [0.8, 0.6, 0.5]}}, "backward": {"rev-vdW-DF2_zero_point_change_to_the_top_eV": 0.01, "rev-vdW-DF2_prefactor_over_the_top_at_300_°C_per_s": "9.1e+11", "log10_rate_constant_per_s": {"rev-vdW-DF2": [3.8, 5.3, 6.2], "r²SCAN+rVV10": [1.8, 3.6, 4.8], "optB88-vdW": [3.2, 4.7, 5.8], "RPBE": [2.5, 4.2, 5.3], "range": [2.0, 1.7, 1.4], "range_without_RPBE": [2.0, 1.7, 1.4]}}}, "in_rev-vdW-DF2": {"apart": {"CH3C*": "C to 1 N and 2 Ti", "CH3*": "C to 1 Ti", "C*": "C to 1 N and 4 Ti"}, "along_the_path": {"before": {"eV_against_the_top_on_the_structures_mesh": -1.62, "parting_C1–C2_Å": 1.51, "bonded": "C to 1 N and 2 Ti"}, "top": {"eV_against_the_top_on_the_structures_mesh": 0.0, "parting_C1–C2_Å": 2.3, "bonded": "C to 1 N and 3 Ti; C to 1 Ti"}, "after": {"eV_against_the_top_on_the_structures_mesh": -0.46, "parting_C1–C2_Å": 3.1, "bonded": "C to 1 N and 4 Ti; C to 1 Ti"}}, "at_the_top": {"bonds_to_the_slab_Å": {"C1–N(s)": [1.31], "C1–Ti(s)": [2.25, 2.49, 2.61], "C2–Ti(s)": [2.31]}, "own_bonds_Å": {"C2–H3": 1.09, "C2–H4": 1.11, "C2–H5": 1.09}, "bader_charge_e": -0.24, "bader_charges_e": {"C1": 0.09, "C2": -0.31, "H3": 0.01, "H4": -0.03, "H5": 0.0}, "work_function_eV": {"clean": 3.17, "with_it": 3.69}, "d_band_centre_of_the_bonded_atoms_when_clean_eV": 0.79, "largest_move_of_a_slab_atom_Å": 0.2, "wavenumbers_cm-1": "314i 125 178 229 266 315 529 647 953 1078 1356 1393 2836 3024 3083", "structure_Å": "C1 0.00 0.00 1.15; C2 -0.78 1.83 2.29; H3 0.17 1.87 2.84; H4 -1.22 2.85 2.26; H5 -1.49 1.17 2.80; Ti(s) 0.10 -2.15 -0.10; Ti(s) -0.75 2.23 0.02; Ti(s) 1.83 0.48 -0.08; N(s) -0.33 0.07 -0.12"}}, "run_times": ["a search for a fragment's poses with the learned potential PET-MAD (101 atoms): 160 s on 16 vCPUs (Intel Xeon).", "a search for a step's saddles with the learned potential PET-MAD (101 atoms): 1,051 s on 16 vCPUs (Intel Xeon).", "rev-vdW-DF2 search for a saddle and its ends in our DFT code, with the learned potential PET-MAD choosing the steps (101 atoms): 1,307 s on 16 vCPUs (Intel Xeon).", "rev-vdW-DF2 relaxation of a slab in our DFT code (96 atoms): 72 s on 16 vCPUs (Intel Xeon).", "rev-vdW-DF2 single point on a slab in our DFT code, with a search for lower electronic states, 3 runs (96 to 101 atoms): 50 to 317 s each on 16 vCPUs (AMD EPYC, Intel Xeon).", "r²SCAN+rVV10 single point on a slab in our DFT code, with a search for lower electronic states, 2 runs (96 to 101 atoms): 131 to 136 s each on 16 vCPUs (AMD EPYC).", "optB88-vdW single point on a slab in our DFT code, with a search for lower electronic states, 2 runs (96 to 101 atoms): 61 to 105 s each on 16 vCPUs (AMD EPYC, Intel Xeon).", "RPBE single point on a slab in our DFT code, with a search for lower electronic states, 2 runs (96 to 101 atoms): 47 to 96 s each on 16 vCPUs (Intel Xeon).", "searches for saddles and their ends with a learned potential, and not DFT (101 atoms): 8 s on one shared H100.", "rev-vdW-DF2 force constants of an adsorbate by finite differences in our DFT code (101 atoms): 462 s on 16 vCPUs (AMD EPYC)."]}